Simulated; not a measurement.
{"formula": "Tl3BS3", "space_group": "P2_1/m", "property": "point defect", "of": {"defect": "Pb on Tl's site", "site": ["Tl", "4f", 0.2772, 0.5517, 0.6728]}, "method": {"name": "HSE06 supercell at one k-point, with the atoms held where r²SCAN left them after a search in PBEsol, and corrected for its size", "program": "VASP 6.6.1, with our DFT code for the band gap and the permittivities, and pydefect 0.10.1 for the correction"}, "notes": ["Only the nearest neighbours are listed, so longer bonds may be left out.", "A shallow level's depth isn't the hybrid's own, since the model takes its mass and permittivity from the study in r²SCAN.", "The remaining notes are on the crystal's structure and ground state.", "The gap in r²SCAN is typically 20 to 30% too narrow, by our tests.", "With spin–orbit coupling a gap in r²SCAN is usually too narrow, so it needn't be nearer the real one than the gap without."], "caution": "Some of these results are doubtful; see the notes after them.", "values": {"host_band_gap_eV": 1.76, "stable_charges": [1, 0], "transition_levels": [{"charges": "+1/0", "above_valence_band_eV": 1.76, "below_conduction_band_eV": 0.0, "kind": "shallow donor"}]}, "structure": {"cell": {"a": 5.581, "b": 9.807, "c": 6.716, "beta": 97.71}, "sites": [["Tl", "2e", 0.1675, 0.25, 0.0168], ["Tl", "4f", 0.2772, 0.5517, 0.6728], ["B", "2e", 0.6102, 0.25, 0.7393], ["S", "2e", 0.3252, 0.25, 0.5713], ["S", "4f", 0.2497, 0.5881, 0.178]], "relaxed_in": "r²SCAN", "starting_structure": "a measured one from the Crystallography Open Database"}, "ground_state": {"method": "r²SCAN", "program": "our DFT code", "energy_above_hull_meV_per_atom": 0, "magnetic_order": "none"}, "notes_on_the_results": {"notes": ["Charges from +1 to −1 were calculated, in a supercell of 56 atoms whose images lie 11.9 Å apart. There, at one mean-value k-point, away from Γ, VASP relaxed 13 defect structures with PBEsol, and then, with r²SCAN, the best at each charge that the defect held. A relaxation stops, often at its first step in the second functional, once it is predicted to gain under 4 meV more in the first or 8 meV in the second, and that gain is counted. One that runs out of steps may have up to 50 meV left. The size correction (after Kumagai and Oba) uses a static permittivity of 22 to 26 by axis. Of two sites it is on the one that is lowest at a charge of +1, by 0.03 eV in PBEsol. Its other charges were started only there, and on another site its levels may differ.", "VASP then ran HSE06 on three of the defect's structures and on the perfect cell, with the atoms held. Those are the states that were stable in r²SCAN or might become so, and the hybrid hasn't tested any other charge. The valence-band top is the perfect cell's highest level, moved by r²SCAN's step from its k-point to the true top, and the gap of 1.8 eV is HSE06's by our DFT code. These values leave out spin–orbit coupling, which narrows the ground state's gap by 0.13 eV.", "As the Fermi level rises through the gap, the defect's charge goes from +1 to 0. (+1/0) is shallow: no deeper state of its electron was found, and a hydrogen-like model with a calculated band mass of 0.34 free-electron masses binds it by under 0.01 eV. No negative state was found to be stable in the gap.", "Counting from the valence-band top, the study from r²SCAN's energies, in the same gap, has (+1/0) shallow, under 0.01 eV from the conduction-band bottom by a hydrogen-like model.", "At a charge of +1, it has 6 S at 2.77 to 3.62 Å and 2 B at 3.25 Å, where Tl had 6 S at 3.02 to 3.52 Å and 2 B at 3.50 Å, and lies 0.3 Å off the site.", "Spin–orbit coupling is left out, and could move a level in the 6p shell of Pb by half an eV or more, though hardly one in its 6s shell. At a charge of −1 the extra electrons spread widely from each of the search's usual starting structures that settled in PBEsol, whose conduction band lies too low. So four distorted starting structures were relaxed again at a k-point where that band lies 0.45 eV higher. The lowest structure that kept those electrons localised gave no such state back at the usual k-point, with its atoms held. A DX centre isn't ruled out.", "These further numbers aren't settled. Another state at a charge of 0 isn't counted, since some of the charge is in a band. If it is counted, then by HSE06's own states, at +1 and 0, (+1/0) lies 0.01 eV inside the conduction band. The energy of so spread an electron depends on the cell. At its one k-point, the perfect crystal's lowest empty level lies 0.25 eV above the conduction-band bottom, and the electron gains up to 0.09 eV by exchange with itself."], "on_the_method": {"known_error": "Twenty donors' levels were 0.13 eV from measured ones on average, but the eight deeper than 0.1 eV were 0.3 off and the worst 1.2."}}, "run_times": {"this_property": ["Our DFT code, r²SCAN single point (14 atoms, 36 k-points): 4 s on 4 vCPUs (AMD EPYC).", "Our DFT code, r²SCAN single point (14 atoms, 120 k-points): 9 s on 16 vCPUs (Intel Xeon).", "Our DFT code, HSE06 single point with band energies (14 atoms, 32 k-points, bands at 6 k-points): 3.9 min on 16 vCPUs (Intel Xeon).", "Our DFT code, r²SCAN single point with band energies (14 atoms, 72 k-points, bands at 4 k-points): 10 s on 4 vCPUs (AMD EPYC).", "Our DFT code, r²SCAN DFPT Γ-point phonons, permittivity and Born charges with their ground state (14 atoms, 40 k-points, further k-points of its own for the field's response): 85 s on 16 vCPUs (AMD EPYC).", "Our DFT code, r²SCAN DFPT Γ-point phonons with their ground state (14 atoms, 168 k-points): 70 s on 16 vCPUs (AMD EPYC).", "pydefect, finite-size charge corrections, 14 runs: 1 to 3 s each on 4 vCPUs (AMD EPYC), summing to 34 s.", "Its runs, timed or not, include those on the perfect crystal, and the semilocal search for the defect's structures."]}}